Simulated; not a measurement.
{"formula": "Ti2InN", "space_group": "P6_3/mmc", "property": "phonon spectrum", "method": {"name": "harmonic phonons by finite displacements in r²SCAN", "program": "The DFT code for the forces and phonopy 4.13 for the interpolation, with our own scripts for the force constants and sums", "known_error": "In our tests on crystals that r²SCAN makes metals without moments, the entropy at 298 K was typically 2% from the measured one and at worst 13% too low (13 crystals), the highest optical frequency at Γ, without any longitudinal shift, typically 4% and at worst 14% (14), and the zone's boundary wasn't tested."}, "notes": ["The force constants are from frozen waves at 8 distinct wavevectors, on a superlattice that is at least 12 Å across.", "The electrons are smeared by 0.15 eV, which weakens any anomaly that comes from the Fermi surface.", "The sums over the modes are given whether or not the crystal survives to each temperature, and leave out anharmonicity, thermal expansion and the electrons' part.", "The k-points can move a metal's low modes far: in our tests a denser mesh raised one by half in one metal, and made a large imaginary one real in another.", "An instability that the Fermi surface causes between the calculated wavevectors could be missed, as could a weak one to a uniform strain.", "The Debye temperature is that of a Debye spectrum with the same mean frequency, and can lie far from the usual one, which rests on the sound waves.", "The dispersion's lines are in the reciprocal axes of the conventional cell, and run from Γ up to the wave that doubles the primitive cell. A point with * is interpolated, which is least sure for the lowest branches, and can make a real mode imaginary."], "structure": {"cell": {"a": 3.072, "c": 14.001}, "sites": [["Ti", "4f", "1/3", "2/3", 0.5795], ["In", "2c", "1/3", "2/3", 0.25], ["N", "2a", 0, 0, 0]], "relaxed_in": "r²SCAN", "starting_structure": "a calculated one from the Materials Project"}, "values": {"has_imaginary_modes": false, "highest_frequency_cm-1": 580, "optical_frequencies_at_gamma_cm-1": [67, 67, 92, 92, 102, 102, 127, 157, 205, 205, 209, 209, 212, 308, 322, 503, 506, 574, 574, 576, 576], "frequencies_at_zone_boundary_cm-1": {"A": [44, 44, 44, 44, 74, 74, 99, 99, 99, 99, 194, 194, 208, 208, 208, 208, 318, 318, 505, 505, 575, 575, 575, 575], "M": [86, 88, 129, 135, 160, 162, 229, 231, 245, 250, 250, 250, 258, 259, 302, 302, 331, 339, 502, 502, 564, 565, 578, 578], "L": [87, 87, 132, 132, 161, 161, 230, 230, 248, 248, 249, 249, 259, 259, 302, 302, 335, 335, 502, 502, 564, 564, 578, 578]}, "dispersion_cm-1": {"(ζ, 0, 0)": {"ζ = 0": [0, 0, 0, 68, 68, 92, 92, 102, 102, 127, 157, 205, 205, 209, 209, 212, 308, 322, 503, 506, 574, 574, 576, 576], "ζ = 1/8*": [55, 60, 72, 85, 86, 90, 119, 120, 138, 163, 164, 195, 214, 215, 215, 228, 313, 322, 505, 509, 568, 570, 574, 576], "ζ = 1/4": [78, 81, 107, 116, 119, 132, 168, 169, 193, 195, 206, 215, 231, 232, 244, 256, 324, 325, 506, 510, 561, 562, 574, 576], "ζ = 3/8*": [86, 86, 126, 132, 149, 155, 211, 212, 224, 231, 244, 246, 246, 252, 284, 289, 330, 333, 504, 506, 561, 562, 576, 577], "ζ = 1/2": [86, 88, 129, 135, 160, 162, 229, 231, 245, 250, 250, 250, 258, 259, 302, 302, 331, 339, 502, 502, 564, 565, 578, 578]}, "(ζ, ζ, 0)": {"ζ = 0": [0, 0, 0, 68, 68, 92, 92, 102, 102, 127, 157, 205, 205, 209, 209, 212, 308, 322, 503, 506, 574, 574, 576, 576], "ζ = 1/6*": [92, 94, 117, 119, 125, 136, 187, 191, 197, 205, 211, 222, 246, 249, 252, 265, 322, 326, 508, 510, 559, 559, 575, 578], "ζ = 1/4": [115, 118, 127, 130, 146, 149, 225, 231, 233, 240, 241, 241, 283, 285, 287, 295, 316, 321, 507, 511, 567, 567, 577, 580], "ζ = 1/3*": [129, 129, 134, 134, 144, 145, 239, 239, 240, 240, 257, 258, 300, 300, 300, 300, 307, 310, 506, 514, 576, 576, 577, 577], "ζ = 1/2": [86, 88, 129, 135, 160, 162, 229, 231, 245, 250, 250, 250, 258, 259, 302, 302, 331, 339, 502, 502, 564, 565, 578, 578]}, "(0, 0, ζ)": {"ζ = 0": [0, 0, 0, 68, 68, 92, 92, 102, 102, 127, 157, 205, 205, 209, 209, 212, 308, 322, 503, 506, 574, 574, 576, 576], "ζ = 1/8*": [12, 12, 19, 66, 66, 93, 93, 102, 102, 120, 163, 205, 205, 209, 209, 211, 309, 322, 504, 506, 574, 574, 576, 576], "ζ = 1/4*": [23, 23, 38, 61, 61, 95, 95, 101, 101, 106, 174, 206, 206, 207, 209, 209, 311, 322, 504, 506, 574, 574, 576, 576], "ζ = 3/8*": [34, 34, 53, 53, 56, 90, 97, 97, 100, 100, 184, 201, 207, 207, 208, 208, 315, 320, 505, 506, 575, 575, 575, 575], "ζ = 1/2": [44, 44, 44, 44, 74, 74, 99, 99, 99, 99, 194, 194, 208, 208, 208, 208, 318, 318, 505, 505, 575, 575, 575, 575]}}, "density_of_states": {"bin_width_cm-1": 40, "percent_of_modes": [0, 2, 10, 14, 5, 16, 12, 8, 7, 0, 0, 0, 8, 1, 16]}, "mean_frequency_cm-1": 291, "mean_frequency_by_element_cm-1": {"Ti": 260, "In": 125, "N": 519}, "debye_temperature_of_the_mean_frequency_K": 558, "widest_gap_cm-1": 163, "branch_groups": [{"branches": 18, "range_cm-1": [0, 339], "kinetic_energy_percent": {"Ti": 63, "In": 33}}, {"branches": 2, "range_cm-1": [502, 514], "kinetic_energy_percent": {"N": 87, "Ti": 13}}, {"branches": 4, "range_cm-1": [559, 580], "kinetic_energy_percent": {"N": 92}}], "zero_point_energy_meV_per_atom": 54.1, "vibrational_free_energy_meV_per_atom": {"50 K": 54, "100 K": 52, "200 K": 41, "298 K": 21, "600 K": -78, "1000 K": -266}, "vibrational_entropy_J_per_K_mol_atoms": {"50 K": 1.4, "100 K": 5.9, "200 K": 15.4, "298 K": 23.1, "600 K": 38.8, "1000 K": 51.1}, "isochoric_heat_capacity_J_per_K_mol_atoms": {"50 K": 3.5, "100 K": 10.0, "200 K": 17.4, "298 K": 20.7, "600 K": 23.7, "1000 K": 24.5}, "isochoric_specific_heat_at_298_K_J_per_g_K": 0.368, "mean_on_site_force_constant_N_per_m": {"Ti": 210, "In": 116, "N": 231}, "rms_displacement_along_one_axis_at_298_K_Å": {"Ti": 0.061, "In": 0.074, "N": 0.065}, "rms_displacement_along_one_axis_at_0_K_Å": {"Ti": 0.039, "In": 0.036, "N": 0.051}, "rms_displacement_by_axis_at_298_K_Å": {"Ti": {"c": 0.059, "perpendicular to c": 0.061}, "In": {"c": 0.067, "perpendicular to c": 0.077}, "N": {"c": 0.069, "perpendicular to c": 0.062}}}, "ground_state": {"method": "r²SCAN", "program": "dft", "energy_above_hull_meV_per_atom": 0, "magnetic_order": "none"}, "notes_on_the_results": {"notes": ["The zone's boundary is listed only where a wave doubles the cell. The softest mode there has 63% of its kinetic energy on In and 33% on Ti, and moves the atoms mostly perpendicular to c. In moves furthest."]}, "run_times": {"this_property": ["r²SCAN single point (8 atoms, 1,024 k-points): 22 s on 4 vCPUs (AMD EPYC).", "r²SCAN single point, 32 runs: from 19 s (8 atoms, 1,024 k-points) to 4.1 min (32 atoms, 256 k-points) on 16 vCPUs, summing to 46 min.", "phonopy, phonon spectrum and thermal properties from given force constants (8 atoms): 2 s on 4 vCPUs (Intel Xeon).", "phonopy, phonon density of states from given force constants (8 atoms): 1 s on 4 vCPUs (Intel Xeon).", "phonopy, phonon dispersion from given force constants (8 atoms): 2 s on 4 vCPUs (Intel Xeon).", "Together these used 12 vCPU-hours."]}}